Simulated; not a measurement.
{"formula": "CsMnO2", "space_group": "C2/c", "property": "magnetic ground state among collinear orders", "method": {"name": "r²SCAN+U (U = 1.7 eV on Mn)", "program": "dft", "known_error": "On oxides and halides with a U in our tests, it told rightly whether a magnet has a net moment or is an antiferromagnet in 158 of 184, missed measured ordered moments by 0.3 μB on average, and gave an order to 10 of 11 that really have none. Its competing phases and elements may have used any of our builds. Put on one zero, their energies agreed within 0.13 meV per atom in nine of ten, but about one magnetic run in fifty ended in another state."}, "notes": ["The moments are spins alone, and a site's is that within a sphere whose radius is about 0.4 of its atom's shortest bond.", "In our tests on oxides, the gap in r²SCAN with a U missed measured ones by 0.5 eV on average, and was about as often too wide as too narrow."], "caution": "Some of these results are doubtful; see the notes after them.", "structure": {"cell": {"a": 6.773, "b": 10.038, "c": 5.56, "beta": 93.77}, "sites": [["Cs", "4e", 0, 0.1499, 0.25], ["Mn", "4e", 0, 0.5017, 0.25], ["O", "8f", 0.185, 0.4786, 0.0155]], "relaxed_in": "r²SCAN+U (U = 1.7 eV on Mn)", "starting_structure": "a calculated one from the Open Quantum Materials Database"}, "values": {"magnetic_order": "antiferromagnetic", "kind_of_order_is_decided_in_this_method": true, "net_moment_μB_per_formula_unit": 0.0, "site_moments_μB": {"Mn": [3.17, -3.17]}, "list_of_orders": [{"order": "the ground state's order (spins opposed in all of the Mn–Mn pairs at 2.80 Å, all at 6.04 Å and none at 6.58 Å)", "energy_meV_per_magnetic_atom": -39}, {"order": "spins opposed in all of the Mn–Mn pairs at 2.80 Å, half at 6.04 Å and half at 6.58 Å", "energy_meV_per_magnetic_atom": -39}, {"order": "spins opposed in all of the Mn–Mn pairs at 2.80 Å, none at 6.04 Å and all at 6.58 Å", "energy_meV_per_magnetic_atom": -38}, {"order": "spins opposed in half of the Mn–Mn pairs at 2.80 Å, all at 6.04 Å and half at 6.58 Å", "energy_meV_per_magnetic_atom": -22}, {"order": "parallel spins", "energy_meV_per_magnetic_atom": 0}]}, "ground_state": {"method": "r²SCAN+U", "program": "dft", "energy_above_hull_meV_per_atom": 59}, "notes_on_the_results": {"notes": ["By their coarse meshes of k-points, the list's energies can be several meV off.", "The crystal lies 59 meV per atom above another structure of this formula, one built by analogy with a form of RbMnO₂, in space group P-1.", "Spins are opposed in all of the Mn–Mn pairs at 2.78 Å. The spins form alternating (011) layers, 2.4 Å apart.", "This is the lowest state found from ten collinear starts. The list's distances and energies, per Mn, are from rougher runs with fewer k-points, on the structure relaxed from parallel spins. With the two compared states relaxed and with the full k-points, this state lies 41 meV per Mn below parallel spins. The list leaves out further states, from −22 up.", "The electrons with a U may settle in several states, and this is the lowest that a search found in this cell."]}}